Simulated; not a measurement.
{"material": "amorphous C₅₅B₃₅Si₁₀ at 2.907 g/cm³", "nominal_atomic_percent": {"B": 35.0, "C": 55.0, "Si": 10.0}, "how_its_cells_were_made": "Learned potentials (NEPs) cooled 6 melts of about 100 atoms (starting temperature 3800 to 4400 K) at 8.9 to 37 K/ps, at the stated density. Of several coolings of each, the amorphous one of lowest energy was annealed by the learned potential PET-MAD. The amorphous ones were 2 from NEP89 and 4 from the NEP fitted to PBEsol. VASP, in r²SCAN+rVV10 without spin, then relaxed each glass's atoms at 0 K. Springs hindered gas molecules from forming while it was hot. The density is an input. So fast a quench leaves far more dangling bonds than a real film has, and the composition may really crystallise or unmix.", "cell": "Number 5 of 6. One cell's values scatter about the glass's.", "atoms_in_the_cell": {"B": 34, "C": 54, "Si": 10}, "structure": {"method": "A learned potential's quench, last relaxed in r²SCAN+rVV10 by our DFT code.", "cubic_cell_side_angstrom": 9.049, "positions_angstrom": {"B": [[5.79, 5.63, 0.63], [3.32, 1.43, 0.46], [3.64, 2.0, 6.05], [0.74, 2.31, 7.53], [4.41, 8.36, 5.04], [5.67, 3.93, 5.4], [5.7, 7.52, 1.02], [3.57, 7.11, 1.66], [1.82, 1.77, 4.12], [4.54, 8.26, 7.04], [7.5, 1.59, 3.66], [7.91, 1.5, 6.8], [2.61, 7.88, 8.84], [3.05, 6.71, 3.42], [5.03, 6.32, 2.05], [2.33, 3.39, 4.3], [2.31, 3.48, 7.95], [0.6, 7.04, 2.41], [5.79, 4.64, 2.15], [3.38, 5.96, 8.27], [7.88, 3.07, 4.52], [1.6, 0.72, 7.54], [3.96, 3.74, 3.57], [8.66, 2.61, 2.79], [6.78, 1.62, 2.1], [3.54, 3.64, 1.46], [1.08, 5.32, 6.78], [4.12, 8.93, 2.53], [8.18, 5.0, 2.19], [7.33, 0.1, 5.71], [6.11, 1.38, 6.21], [1.55, 3.15, 2.0], [5.8, 8.21, 8.55], [1.12, 2.47, 5.61]], "C": [[0.12, 4.81, 7.89], [7.99, 7.36, 1.31], [3.41, 2.26, 4.43], [6.63, 3.03, 8.31], [7.21, 7.82, 6.43], [3.37, 7.42, 7.58], [6.44, 1.67, 7.77], [4.32, 1.05, 1.57], [5.84, 5.95, 7.25], [6.98, 4.64, 1.13], [7.07, 6.57, 3.65], [1.12, 1.91, 2.72], [1.38, 8.28, 2.88], [2.54, 6.52, 0.58], [2.1, 5.56, 2.89], [6.34, 0.59, 8.69], [2.16, 2.15, 6.78], [4.87, 3.39, 2.19], [3.35, 2.98, 0.04], [8.86, 1.04, 8.06], [8.55, 1.23, 0.51], [0.39, 5.06, 1.11], [8.6, 2.72, 5.97], [7.16, 0.65, 0.87], [0.82, 3.57, 8.44], [3.54, 6.97, 4.91], [2.57, 4.13, 2.71], [7.02, 8.37, 1.57], [0.62, 3.6, 0.83], [8.38, 2.68, 1.07], [7.24, 3.4, 0.53], [1.46, 6.03, 1.6], [2.54, 4.88, 7.17], [5.07, 8.91, 3.79], [3.53, 4.66, 6.16], [4.63, 0.52, 6.26], [6.6, 5.15, 6.27], [4.43, 3.51, 6.33], [4.01, 5.6, 5.2], [6.0, 7.38, 7.21], [0.59, 6.07, 5.57], [6.33, 2.48, 4.9], [2.85, 8.08, 2.66], [5.31, 2.04, 1.97], [4.99, 5.42, 8.34], [8.52, 4.09, 3.49], [5.77, 5.71, 3.31], [8.16, 6.51, 2.55], [4.92, 4.93, 4.31], [8.57, 7.08, 9.04], [9.0, 5.74, 8.96], [1.12, 8.68, 6.4], [8.01, 0.28, 4.35], [2.25, 0.36, 9.01]], "Si": [[0.8, 0.11, 4.55], [8.69, 8.27, 7.52], [7.74, 4.01, 7.08], [6.76, 8.35, 3.42], [1.04, 0.56, 1.46], [4.82, 3.6, 8.12], [5.06, 1.68, 3.86], [2.15, 7.24, 6.16], [0.97, 4.92, 4.22], [7.74, 6.35, 5.37]]}}, "density": {"method": "It's an input.", "g_per_cm3": 2.91}, "pressure": {"method": "The static pressure at that density, in r²SCAN+rVV10 by our DFT code.", "known_error": "It was within 1.5 GPa of VASP's in 19 films. It depends on the quench, and isn't a prediction of a deposited film's stress.", "gpa": 8.2}, "thermal_conductivity": {"method": "Calculated by the harmonic theory of Allen and Feldman, in r²SCAN+rVV10 without spin, by our plane-wave PAW DFT code. That relaxed the cell's atoms again at its volume, to 0.003 eV/Å, and found its force constants by perturbation theory, at 500 eV and the k-point (¼, ¼, ¼). They were interpolated to 4×4×4 wavevectors. The long-ranged forces of the Born charges are left out in this cell, where the filled and empty levels at that k-point, which may be a defect's, lie within 0.5 eV, and the levels there are smeared by 0.05 eV. A mode's diffusivity sums its couplings to the others by the heat flux, and we gave that sum's delta function a Gaussian's standard deviation of 2.4 meV, which is four spacings of the lower half of the modes. The modes have Bose–Einstein statistics, and the structure is frozen at every temperature. Anharmonicity, the long free paths of sound waves, any electrons' heat and a film's interfaces are left out.", "known_error": "It failed its check, and can read far too low. For 17 films of silicon nitride, silicon and carbon at room temperature, it gave a median 0.7 of the measured value, and 0.4 to 1.0 for eight in ten. It told them apart no better than one constant does. Hydrogenated silicon came out at a third of the measured value, and a bulk diamond-like carbon at under a tenth. Three carbon films read 0.8 to 1.5 at room temperature, and 0.4 to 0.9 at 100 K.", "cautions": ["Some of these results are doubtful; see the notes after them."], "at_300_k_w_per_m_k": 1.71, "along_x_y_and_z_at_300_k_w_per_m_k": [1.58, 1.74, 1.82], "by_temperature_w_per_m_k": {"100 K": 0.49, "150 K": 0.875, "200 K": 1.22, "250 K": 1.49, "300 K": 1.71, "400 K": 2.01, "500 K": 2.19, "600 K": 2.31}, "notes_on_the_results": {"cautions": ["In this cell, halving or doubling the Gaussian changes the value at 300 K by 11%.", "In this cell, halving or doubling the Gaussian changes the value at 100 K by 31%."]}}, "run_times": ["r²SCAN+rVV10 relaxation, perturbation theory and Allen–Feldman sums in our DFT code (98 atoms): 280 s on 16 vCPUs (AMD EPYC)."]}